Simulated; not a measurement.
{"formula": "FrMoF6", "space_group": "Immm", "property": "band gap", "method": {"name": "HSE06, without phonons or spin–orbit coupling", "program": "dft", "known_error": "In our one test on a magnet of a 4d or 5d metal HSE06's gap was about 2 eV wider than the measured one, and in 44 magnetic insulators of 3d metals it missed by 0.7 eV on average."}, "notes": ["Spin–orbit coupling, which is left out, may change this gap.", "An atomic sphere holds only a third to three quarters of a 4d or 5d ion's spin.", "Coordinates of k are in the reciprocal axes of the conventional cell.", "The remaining notes are on the crystal's structure and ground state.", "Nearly all the compounds of Fr from which the hull is built are copies of like elements' compounds, so a missing competing phase is likelier than usual.", "The gap in r²SCAN+U may be too narrow, but a U on Mo or W can also open a gap in a crystal that is really a metal.", "r²SCAN+U can choose the wrong magnetic order, or give one to a crystal that really has none.", "A U can give moments to a compound with one d electron that really has none, as it does the metal SrVO₃, and VO₂, whose ions really pair.", "With a U, an order of the d orbitals can distort a crystal far more than it really does."], "caution": "The crystal's structure or ground state is in some doubt; see the notes after the results.", "structure": {"cell": {"a": 6.976, "b": 7.155, "c": 9.93}, "sites": [["Fr", "2a", 0, 0, 0], ["Mo", "2c", 0.5, 0.5, 0], ["F", "4i", 0, 0, 0.3078], ["F", "8n", 0.314, 0.3096, 0]], "relaxed_in": "r²SCAN+U (U = 2.7 eV on Mo)", "starting_structure": "a guess, made by putting other elements into another crystal's structure, with its cell estimated from like compounds, by learned potentials and a fit to DFT's volumes"}, "values": {"band_gap_eV": 2.26, "gap_type": "direct", "valence_top_at": "zone-boundary point k = (0, 0, 1)", "conduction_bottom_at": "zone-boundary point k = (0, 0, 1)", "least_direct_gap_eV": 2.26, "band_gap_with_spin_orbit_eV": null, "sizes_of_the_largest_moments_within_atomic_spheres_μB": {"Mo": 0.53}}, "ground_state": {"method": "r²SCAN+U", "program": "dft", "energy_above_hull_meV_per_atom": 0, "band_gap_eV": 1.71, "band_gap_with_spin_orbit_eV": 1.71, "magnetic_order": "ferromagnetic", "kind_of_order_is_decided_in_this_method": false}, "notes_on_the_results": {"notes": ["Both edges belong to the majority spin.", "The conduction bands are as low at Γ, to within 0.01 eV.", "HSE06 with spin–orbit coupling isn't set up here for magnets. The change that the coupling makes in r²SCAN+U would leave a gap of 2.26 eV, but what it does to this partly filled shell there needn't hold in HSE06.", "The remaining notes are on the crystal's structure and ground state.", "The crystal's relaxation began in space group Fm-3m with 8 atoms in the primitive cell, and didn't keep that symmetry.", "The magnetic order is undecided, since the lowest states are too close to rank with confidence."]}, "run_times": {"this_property": ["HSE06 single point with band energies (8 atoms, 3×3×3 k-mesh, bands at 6 k-points, spin-polarised): 19 s on 16 vCPUs (AMD EPYC)."]}}